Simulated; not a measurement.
{"title": "Selective deposition: H₂ [hydrogen] on what Mo(NtBu)₂(NMe₂)₂ [bis(tert-butylimido)bis(dimethylamido)molybdenum] leaves on AlN(0001), with NH₂ on three in four of the top Al atoms and NH₃ on the rest", "notation": "A star marks what is bound to the surface. NtBu is tert-butylimido and NMe₂ is dimethylamido. Where an atom is called the face's, it may be the fragment's.", "series": [{"series": "Selective deposition: H₂ [hydrogen] on what Mo(NtBu)₂(NMe₂)₂ [bis(tert-butylimido)bis(dimethylamido)molybdenum] leaves on each surface", "what_changes": "the surface"}, {"series": "Selective deposition: H₂ [hydrogen] on what each precursor leaves on AlN(0001), with NH₂ on three in four of the top Al atoms and NH₃ on the rest", "what_changes": "the precursor"}, {"series": "Selective deposition: each co-reactant on what Mo(NtBu)₂(NMe₂)₂ [bis(tert-butylimido)bis(dimethylamido)molybdenum] leaves on AlN(0001), with NH₂ on three in four of the top Al atoms and NH₃ on the rest", "what_changes": "the co-reactant"}], "method": {"slab": "The slab was cut from the bulk crystal, with 4 bilayers, and H on three in four of the back's N atoms, which fills its bands. The lowest 2 bilayers and those H are held. The best arrangements from annealing with the learned potential PET-MAD-S were at most 0.01 eV lower in DFT. It carries the product of the fastest first reaction that was found, N–H* + Mo(NtBu)₂(NMe₂)₂ → N–Mo(NtBu)₂(NMe₂)* + HNMe₂. For this record DFT relaxed all but the 57 held atoms of the slab's 181 (Al₄₈MoC₁₀H₅₉N₆₃), in a periodic cell of 10.75 by 10.75 Å at 120° (1.00 nm²) that is 32.5 Å high.", "dft": "Plane-wave PAW DFT, with a cutoff of 510 eV (around which the plane waves fade out), the Γ point alone, Gaussian smearing of 0.01 eV and a dipole correction. Each gas is one molecule in a box, at the same cutoff. Structures were converged on r²SCAN+rVV10's own forces, to 0.03 eV/Å unless a doubt says otherwise, by our optimiser, in which a learned potential only chooses the next point. Each energy is then a single point with a search for lower electronic states, magnetic ones included. The values in HSE06-D3(BJ), optB88-vdW, rev-vdW-DF2 and ωB97M-V are such single points on r²SCAN+rVV10's structures, and not those methods' own minima or saddles.", "search_for_poses": "The bound state is the lowest unreacted one that the searches for reactions met, so only places near the reacting sites were tried.", "search_for_reactions": "The sorts of reaction were chosen by rule, from the molecule's groups and the face's sites. Each was searched with the potential PET-MAD (PET-MAD-S 1.6, learned from r²SCAN without spin), with D3(BJ) added, from many docked starts at a few sites of each kind, by climbing from half-made bonds and by driving them. A second search with a learned potential proposed further paths. DFT followed the likeliest paths of the likeliest sorts, going by their tops and by how firmly their products are held. A product is its own path's, and a lower one may lie at another site. A saddle has a negative curvature in DFT, and was followed down on both sides. No barrier was searched for between the gas, the bound state and a path's own start. A lower path, or another reaction altogether, may exist.", "warnings": "The optimiser's points go through the program's interface for dynamics, which can warn of a trajectory's energy whenever the search jumps to an unrelated structure. A real change of electronic state at a given structure shows against its single point, and is then listed as a doubt.", "states": "All of these are r²SCAN+rVV10's, unless a key names another method. An atom's number is its place in the cell, and a bonded neighbour is any atom within about 1.3 times the sum of the covalent radii, which at a saddle can be a mere contact. Energies count from the surface before the step, with any arriving gas far away. An imaginary wavenumber is from DFT's curvature along a direction that the optimiser's model gave, so its size is a lower limit. A slab's gap and edges are those of the whole thin slab at its k-points, surface states and underside included, so they aren't the material's own. Where a molecule has no bound empty level, its LUMO is a state of its box. The dipole is the whole cell's, and is positive where its positive end is on top. Lists of vibrations hold the other atoms still, and so can give a smaller imaginary one. Positions are those of the molecule and the atoms that hold it, with the vacuum along +z."}, "known_errors": ["This method's transition states missed our check against measurements: r²SCAN+rVV10 put 18 of 19, mostly of small molecules on silicon and metals, lower against the gas than experiments do, and was off by 0.38 eV on average (76% of their mean size, or 3.7 decades in a rate at 250 °C), and rev-vdW-DF2 by 0.30 eV (59%). A second check judged r²SCAN+rVV10's mean errors by pass marks that we fixed beforehand. Its measurements are mostly of small molecules, and its desorptions mostly of weakly bound ones, near 200 K. The 55 free-energy barriers to desorption from metals were 22% off, mostly too high, which passes, but is no better than guessing one value for all (rev-vdW-DF2 was 30% off, mostly too low, and misses). Without Au and Ag r²SCAN+rVV10's error is 32%, which would miss. The 31 on bare oxides and graphite were 18% off, which passes (rev-vdW-DF2 was 29% off, and misses). The 20 prefactors of desorption were 1.5 decades off, mostly too high, which only just passes, but is no better than guessing one value for all. The 16 free-energy barriers to a first reaction on metals were 26% off, mostly too low, which misses (rev-vdW-DF2 was 26% off, mostly too low, and misses). The 14 free-energy barriers to a layer's decomposition on metals were 51% off, mostly too high, which misses, and is no better than guessing one value for all (rev-vdW-DF2 was 50% off, and misses). The worst was four times too high, in a perfect layer that left its fragments no free site, and 3 more layers gave no value. The 10 chances that a precursor reacts at a collision were 4.2 decades off, too high in 8, which misses, and is no better than guessing one value for all (rev-vdW-DF2 was 4.0 decades off, too high in 8, and misses). About half of those references are our estimates from the dose that saturates a face, whereas the calculation is for its best site. The 12 chances that H₂ or CH₄ reacts at a collision with a metal were 1.6 decades off, too high in 12, which passes (rev-vdW-DF2 was 1.0 decades off, too high in 10, and passes). The 43 full layers' densities were 27% off, which misses. On metals the outcome was right for 42 of 43 molecules that react on heating, and 18 of 27 that leave whole, which misses. Another 5 of its slowest cases hadn't ended. No rate was checked for a precursor of Mo, Ru or Hf, on a native oxide, or for any precursor on a layer.", "In r²SCAN+rVV10, 39 bound states moved by 0.02 eV on average (1% of the binding), and by 0.2 eV at most. The tops of 34 fastest reactions moved by 0.11 eV (11% of the barrier): four were lower by 0.1 to 0.5 eV, and three were higher, the worst by 0.8 and 1.2 eV. Once a slower reaction's top fell by 0.5 eV, which made it the fastest. Both searches share their potentials and their rules for sites, so they can miss the same path.", "Outside the rates, energies are electronic ones, extrapolated to no smearing, with no zero-point, thermal or entropy terms and no spin–orbit coupling. They hold for this slab and coverage, and the slab's size wasn't varied for this case.", "The face is one ideal slab, without steps, defects or impurities other than any that its description names, and it carries one such molecule in each cell.", "These are calculated steps on ideal slabs, and no forecast of whether or where a film grows, even where the methods agree. A rule that we built on such steps called 22 of 50 published cases of selective deposition rightly (44%), where always saying “no selectivity” gets 25."], "doubts": ["The fragment is taken as given. By r²SCAN+rVV10 at 250 °C and 10 Pa it forms at 10^-8.9 s⁻¹ for each site. That first reaction has doubts of its own.", "Some of these results are doubtful; see the notes after them."], "binding": {"value": {"quantity": "adsorption energy, which is negative where it binds. With its sign turned it's the barrier to desorption, if none lies in the way of adsorption", "eV": {"r²SCAN+rVV10": -0.1, "HSE06-D3(BJ)": -0.12, "optB88-vdW": -0.13, "rev-vdW-DF2": -0.09, "ωB97M-V": -0.14}, "agreement": "The slab's 5 methods with dispersion agree on the sign, and span 0.05 eV, or 50% of r²SCAN+rVV10's value."}, "held_by": "no bond or hydrogen bond, going by distances", "shortest_distances_Å": {"its H to the face's H": 2.49}, "states": {"the surface alone": {"bonded_neighbours_Å": {"H128": "N126 1.01", "H177": "C173 1.10"}, "bader_charges_e": {"H128": 0.36, "H177": 0.0}, "gap_eV": {"r²SCAN+rVV10": 2.51, "HSE06-D3(BJ)": 2.98}, "band_edges_from_the_vacuum_eV": {"r²SCAN+rVV10": {"highest_filled": -4.81, "lowest_empty": -2.3}, "HSE06-D3(BJ)": {"highest_filled": -5.34, "lowest_empty": -2.36}}, "dipole_e_Å": -0.83}, "the free molecule": {"bonded_neighbours_Å": {"H182": "H183 0.74"}, "bader_charges_e": {"H182": 0.0}, "homo_lumo_gap_eV": {"r²SCAN+rVV10": 10.91, "HSE06-D3(BJ)": 11.49}}, "the bound molecule": {"bonded_neighbours_Å": {"H128": "N126 1.01", "H177": "C173 1.10", "H182": "H183 0.74"}, "bader_charges_e": {"H128": 0.36, "H177": -0.01, "H182": 0.01, "sum over the atoms from the gas": 0.0}, "gap_eV": {"r²SCAN+rVV10": 2.51, "HSE06-D3(BJ)": 2.98}, "dipole_e_Å": -0.83}}, "vibrations": {"method": "r²SCAN+rVV10, harmonic, with imaginary wavenumbers written as negative", "moving_atoms": "H2", "zero_point_energy_less_the_reactants_eV": 0.03, "wavenumbers_per_cm": [4381, 201, 164, 143, 48, 7]}, "positions_Å": "N126 4.49 4.53 16.93; H128 5.32 4.93 17.34; C173 8.33 4.06 20.08; H177 8.11 5.00 19.54; H182 5.65 5.45 19.76; H183 5.15 5.10 20.19"}, "reactions": [{"sort": "transfer of its hydrogen to the fragment's NMe₂", "equation": "Mo(NtBu)₂(NMe₂)* + H₂ → MoH(NtBu)₂* + HNMe₂", "reacting_bonds": {"where_the_path's_search_began": "at the grafted Mo, with the molecule's hydrogen going straight to the NMe₂", "bonds_to_form": ["H183–N174", "Mo144–H182"], "bonds_to_break": ["H182–H183"], "bonds_free_to_break_or_stay": ["Mo144–N174"]}, "outcome": "One saddle was found on the path.", "reference": "Its energies count from another form of the surface, 0.05 eV below the prepared one in r²SCAN+rVV10, unlike the binding's. A barrier from the bound molecule, and the rates, take each state from its own form of the surface, and the plain difference of the two states' energies is 0.05 eV smaller.", "values": [{"quantity": "barrier, from the bound molecule to the highest saddle", "eV": {"r²SCAN+rVV10": 1.7, "HSE06-D3(BJ)": 1.78, "optB88-vdW": 1.79, "rev-vdW-DF2": 1.72, "ωB97M-V": 1.9}, "agreement": "The slab's 5 methods with dispersion span 0.20 eV, or 12% of r²SCAN+rVV10's value."}, {"quantity": "energy of the highest saddle, from the reactants apart", "eV": {"r²SCAN+rVV10": 1.6, "HSE06-D3(BJ)": 1.66, "optB88-vdW": 1.66, "rev-vdW-DF2": 1.63, "ωB97M-V": 1.77}, "agreement": "The slab's 5 methods with dispersion agree on the sign, and span 0.17 eV, or 11% of r²SCAN+rVV10's value."}, {"quantity": "reaction energy with all the products on the surface, from the reactants apart", "eV": {"r²SCAN+rVV10": 0.31, "HSE06-D3(BJ)": 0.17, "optB88-vdW": 0.33, "rev-vdW-DF2": 0.35, "ωB97M-V": 0.09}, "agreement": "The slab's 5 methods with dispersion agree on the sign, and span 0.26 eV, or 84% of r²SCAN+rVV10's value."}, {"quantity": "reaction energy with the by-product in the gas, from the reactants apart", "eV": {"r²SCAN+rVV10": 0.77, "HSE06-D3(BJ)": 0.6, "optB88-vdW": 0.91, "rev-vdW-DF2": 0.75, "ωB97M-V": 0.62}, "agreement": "The slab's 5 methods with dispersion agree on the sign, and span 0.31 eV, or 40% of r²SCAN+rVV10's value."}, {"quantity": "desorption energy of the by-product, which includes the surface's relaxation afterwards, with no barrier searched for", "eV": {"r²SCAN+rVV10": 0.46, "HSE06-D3(BJ)": 0.43, "optB88-vdW": 0.58, "rev-vdW-DF2": 0.4, "ωB97M-V": 0.53}, "agreement": "The slab's 5 methods with dispersion agree on the sign, and span 0.18 eV, or 39% of r²SCAN+rVV10's value."}], "notes": ["The search met a form of the surface 0.05 eV below the one that it began from, and energies count from the lower. A state that doesn't share that form may be too high by about as much."], "states": [{"state": "the path's start", "is": "a minimum", "energy_eV": -0.03, "lengths_Å": {"H183–N174": 3.39, "Mo144–H182": 4.93, "H182–H183": 0.74, "Mo144–N174": 1.97}, "bonded_neighbours_Å": {"Mo144": "N163 1.76, N149 1.76, N174 1.97, N141 1.97", "N174": "C173 1.45, C175 1.45, Mo144 1.97", "H182": "H183 0.74", "H183": "H182 0.74"}, "bader_charges_e": {"Mo144": 2.26, "N174": -1.19, "H182": -0.01, "H183": 0.01, "sum over the atoms from the gas": 0.0}, "gap_eV": {"r²SCAN+rVV10": 2.59, "HSE06-D3(BJ)": 3.04}, "dipole_e_Å": -0.79}, {"state": "the saddle", "is": "a saddle", "energy_eV": 1.6, "lengths_Å": {"H183–N174": 1.37, "Mo144–H182": 1.97, "H182–H183": 0.97, "Mo144–N174": 2.23}, "angles_deg": {"H182–H183–N174": 159, "Mo144–N174–H183": 59, "H183–H182–Mo144": 74, "N174–Mo144–H182": 66}, "imaginary_wavenumber_per_cm": 1114, "bonded_neighbours_Å": {"Mo144": "N163 1.76, N149 1.76, N141 2.01, N174 2.23, H183 1.94, H182 1.97", "N174": "C173 1.45, C175 1.46, Mo144 2.23", "H182": "H183 0.97, Mo144 1.97", "H183": "H182 0.97, Mo144 1.94"}, "bader_charges_e": {"Mo144": 2.22, "N174": -1.19, "H182": -0.31, "H183": 0.26}, "gap_eV": {"r²SCAN+rVV10": 2.42, "HSE06-D3(BJ)": 2.9}, "dipole_e_Å": -0.78}, {"state": "the path's end", "is": "a minimum", "energy_eV": 0.31, "lengths_Å": {"H183–N174": 1.01, "Mo144–H182": 1.71, "H182–H183": 2.1, "Mo144–N174": 4.21}, "bonded_neighbours_Å": {"Mo144": "H182 1.71, N163 1.76, N149 1.76, N141 1.93", "N174": "H183 1.01, C175 1.45, C173 1.45", "H182": "Mo144 1.71", "H183": "N174 1.01"}, "bader_charges_e": {"Mo144": 2.08, "N174": -1.05, "H182": -0.35, "H183": 0.35}, "gap_eV": {"r²SCAN+rVV10": 2.59, "HSE06-D3(BJ)": 3.23}, "dipole_e_Å": -0.87}, {"state": "the surface after the step", "is": "a minimum", "lengths_Å": {"Mo144–H182": 1.72}, "bonded_neighbours_Å": {"Mo144": "H182 1.72, N163 1.76, N149 1.76, N141 1.94", "H182": "Mo144 1.72"}, "bader_charges_e": {"Mo144": 2.09, "H182": -0.36}, "gap_eV": {"r²SCAN+rVV10": 2.73, "HSE06-D3(BJ)": 3.3}, "band_edges_from_the_vacuum_eV": {"r²SCAN+rVV10": {"highest_filled": -5.27, "lowest_empty": -2.53}, "HSE06-D3(BJ)": {"highest_filled": -5.91, "lowest_empty": -2.61}}, "dipole_e_Å": -0.96}, {"state": "the leaving gas", "is": "a molecule of C₂H₇N", "lengths_Å": {"H183–N174": 1.01}, "bonded_neighbours_Å": {"N174": "H183 1.01, C173 1.45, C175 1.45", "H183": "N174 1.01"}, "bader_charges_e": {"N174": -1.03, "H183": 0.34}, "homo_lumo_gap_eV": {"r²SCAN+rVV10": 5.15, "HSE06-D3(BJ)": 5.6}}], "vibrations_at_its_top": {"method": "r²SCAN+rVV10, harmonic, with imaginary wavenumbers written as negative", "moving_atoms": "C2H9MoN", "zero_point_energy_less_the_reactants_eV": 0.11, "wavenumbers_per_cm": [3283, 3091, 3067, 2998, 2993, 2921, 2912, 1942, 1758, 1507, 1490, 1477, 1467, 1453, 1424, 1343, 1248, 1230, 1157, 1139, 1101, 1060, 956, 938, 925, 595, 491, 403, 374, 320, 272, 224, 203, 193, 175, 148, 142, 55, -1114]}, "positions_Å": {"the saddle": "N141 4.58 10.81 17.13; Mo144 4.56 10.98 19.13; N149 6.23 11.21 19.64; N163 3.55 12.36 19.52; C173 5.41 7.91 19.91; N174 4.31 8.80 19.58; C175 3.02 8.19 19.85; H176 6.36 8.38 19.70; H177 5.36 6.97 19.34; H178 5.39 7.64 20.98; H179 2.21 8.91 19.69; H180 2.95 7.84 20.89; H181 2.82 7.33 19.20; H182 4.18 10.59 21.02; H183 4.27 9.74 20.59", "the surface after the step": "N141 4.61 10.76 17.01; Mo144 4.52 10.85 18.95; N149 6.06 10.55 19.73; N163 3.48 12.09 19.65; H182 3.67 9.44 19.45"}}, {"sort": "transfer of its hydrogen to the fragment's NtBu", "equation": "Mo(NtBu)₂(NMe₂)* + H₂ → MoH(NtBu)(NHtBu)(NMe₂)*", "reacting_bonds": {"where_the_path's_search_began": "at the grafted Mo, with the molecule's hydrogen going straight to the NtBu", "bonds_to_form": ["H183–N163", "Mo144–H182"], "bonds_to_break": ["H182–H183"]}, "outcome": "One saddle was found on the path.", "values": [{"quantity": "barrier, from the bound molecule to the highest saddle", "eV": {"r²SCAN+rVV10": 1.8, "HSE06-D3(BJ)": 1.89, "optB88-vdW": 1.9, "rev-vdW-DF2": 1.79, "ωB97M-V": 2.14}, "agreement": "The slab's 5 methods with dispersion span 0.35 eV, or 19% of r²SCAN+rVV10's value."}, {"quantity": "energy of the highest saddle, from the reactants apart", "eV": {"r²SCAN+rVV10": 1.7, "HSE06-D3(BJ)": 1.78, "optB88-vdW": 1.77, "rev-vdW-DF2": 1.7, "ωB97M-V": 2.01}, "agreement": "The slab's 5 methods with dispersion agree on the sign, and span 0.31 eV, or 18% of r²SCAN+rVV10's value."}, {"quantity": "reaction energy with all the products on the surface, from the reactants apart", "eV": {"r²SCAN+rVV10": 0.6, "HSE06-D3(BJ)": 0.57, "optB88-vdW": 0.71, "rev-vdW-DF2": 0.67, "ωB97M-V": 0.59}, "agreement": "The slab's 5 methods with dispersion agree on the sign, and span 0.14 eV, or 23% of r²SCAN+rVV10's value."}], "notes": ["HSE06-D3(BJ)'s values are less sure, since the program warned of the saddle (dispersion reference change)."], "states": [{"state": "the saddle", "is": "a saddle", "energy_eV": 1.7, "lengths_Å": {"H183–N163": 1.32, "Mo144–H182": 1.94, "H182–H183": 1.06}, "angles_deg": {"H182–H183–N163": 149, "H183–H182–Mo144": 69}, "imaginary_wavenumber_per_cm": 1479, "bonded_neighbours_Å": {"Mo144": "N149 1.75, N163 1.87, N141 2.00, N174 2.00, H183 1.84, H182 1.94", "N163": "H183 1.32, C160 1.45, Mo144 1.87", "H182": "Mo144 1.94", "H183": "N163 1.32, Mo144 1.84"}, "bader_charges_e": {"Mo144": 2.28, "N163": -1.22, "H182": -0.38, "H183": 0.29, "sum over the atoms from the gas": -0.09}, "gap_eV": {"r²SCAN+rVV10": 2.29, "HSE06-D3(BJ)": 2.7}, "dipole_e_Å": -0.82}, {"state": "the path's end", "is": "a minimum", "energy_eV": 0.6, "lengths_Å": {"H183–N163": 1.01, "Mo144–H182": 1.74, "H182–H183": 1.92}, "bonded_neighbours_Å": {"Mo144": "N149 1.73, N141 1.97, N163 2.02, N174 2.03, H182 1.74", "N163": "H183 1.01, C160 1.48, Mo144 2.02", "H182": "Mo144 1.74", "H183": "N163 1.01"}, "bader_charges_e": {"Mo144": 2.22, "N163": -1.17, "H182": -0.38, "H183": 0.36, "sum over the atoms from the gas": -0.02}, "gap_eV": {"r²SCAN+rVV10": 2.33, "HSE06-D3(BJ)": 2.76}, "dipole_e_Å": -0.86}]}], "rates": {"about": "Rates are by transition-state theory, from each named method's energies on r²SCAN+rVV10's structures, with a value for each temperature. The spread is the range of the methods' logarithms. rev-vdW-DF2 and optB88-vdW are close kin, so their agreement shows little. Gases are ideal, with their translation, rigid rotation, symmetry number and spin. Calculated vibrations are r²SCAN+rVV10's harmonic ones, of the whole molecule and of the surface's light atoms that it engages. A small imaginary one counts as real, and any under 50 cm⁻¹ is raised to that. Estimated vibrations come from a rule of ours, which turns a gas's rigid motions into soft vibrations and is fitted to calculated ones, so their prefactors are only typical ones. On 919 calculated states, most of them outside that fit, it misses the free energy's thermal part by 12% on average (about 13-fold in a rate at 280 °C), and by far more with bulky ligands, so it's shifted to match a like calculated state where there is one. Where H₂ meets a precursor's fragment, the estimate for a top or an added product is instead the median of the like calculated ones, which misses those by 7% on average. Every site is taken to cover 0.2 nm², to match the calculated one, to ignore its neighbours and to trap each molecule that strikes it while it's empty. Desorption follows from that by detailed balance. “At once” marks a constant over kT/h, about 10¹³ s⁻¹, where this theory fails and no spread is given. A reaction's rate is how fast an unreacted site is converted for good, if that were its only reaction. A product can fall back until its by-product leaves, or until a further step uses it up, which is assumed to take a second. Only the time that a site spends unreacted is counted, so a rate can exceed that step's. The rate includes the wait for a molecule, so it can't exceed the collisions, and methods that all reach that limit may still differ on the barrier. Tunnelling, other conformers and a weakly bound molecule's free gliding are left out, so the spread isn't the whole error. These are single steps on an ideal face, and not rates of growth.", "celsius": [150, 250, 350, 450], "gas_pressure_Pa": 10, "log10_collisions_with_a_site_per_second": [5.3, 5.2, 5.2, 5.1], "the_whole_molecule": {"vibrations": "calculated", "entropy_of_adsorption_J_per_mol_K_at_250_C_and_1_bar": -53, "desorption": {"log10_prefactor_per_second_at_250_C": 11.7, "arrhenius_activation_energy_eV_at_250_C": {"r²SCAN+rVV10": 0.01, "rev-vdW-DF2": 0.0, "optB88-vdW": 0.04, "HSE06-D3(BJ)": 0.03, "ωB97M-V": 0.05}, "log10_rate_constant_per_second": {"r²SCAN+rVV10": [11.6, 11.6, 11.6, 11.6], "rev-vdW-DF2": [11.7, 11.7, 11.7, 11.7], "optB88-vdW": [11.3, 11.4, 11.4, 11.4], "HSE06-D3(BJ)": [11.4, 11.5, 11.5, 11.5], "ωB97M-V": [11.2, 11.3, 11.4, 11.4], "spread": [0.5, 0.4, 0.3, 0.3]}}, "log10_share_of_sites_taken_if_it_did_not_react": {"r²SCAN+rVV10": [-6.3, -6.4, -6.5, -6.5], "rev-vdW-DF2": [-6.4, -6.5, -6.5, -6.5], "optB88-vdW": [-6.0, -6.2, -6.2, -6.3], "HSE06-D3(BJ)": [-6.1, -6.3, -6.3, -6.4], "ωB97M-V": [-5.9, -6.1, -6.2, -6.2], "spread": [0.5, 0.4, 0.3, 0.3]}}, "reactions": [{"equation": "Mo(NtBu)₂(NMe₂)* + H₂ → MoH(NtBu)₂* + HNMe₂", "vibrations": "calculated", "over_its_transition_state_from_the_bound_molecule": {"log10_prefactor_per_second_at_250_C": 9.3, "arrhenius_activation_energy_eV_at_250_C": {"r²SCAN+rVV10": 1.68, "rev-vdW-DF2": 1.7, "optB88-vdW": 1.77, "HSE06-D3(BJ)": 1.75, "ωB97M-V": 1.88}, "log10_rate_constant_per_second": {"r²SCAN+rVV10": [-10.7, -6.9, -4.3, -2.4], "rev-vdW-DF2": [-10.9, -7.0, -4.4, -2.5], "optB88-vdW": [-11.7, -7.7, -5.0, -3.0], "HSE06-D3(BJ)": [-11.6, -7.6, -4.9, -2.9], "ωB97M-V": [-13.1, -8.8, -5.9, -3.8], "spread": [2.4, 1.9, 1.6, 1.4]}}, "log10_reverse_rate_constant_per_second": {"r²SCAN+rVV10": [-2.2, 0.4, 2.2, 3.6], "rev-vdW-DF2": [-2.1, 0.6, 2.4, 3.7], "optB88-vdW": [-2.7, 0.0, 1.9, 3.3], "HSE06-D3(BJ)": [-4.6, -1.5, 0.6, 2.2], "ωB97M-V": [-6.9, -3.3, -0.9, 0.8], "spread": [4.8, 3.9, 3.3, 2.9]}, "desorption_of_its_by_product": {"log10_prefactor_per_second_at_250_C": 15.9, "arrhenius_activation_energy_eV_at_250_C": {"r²SCAN+rVV10": 0.35, "optB88-vdW": 0.47, "HSE06-D3(BJ)": 0.33, "ωB97M-V": 0.42}, "log10_rate_constant_per_second": {"r²SCAN+rVV10": [11.7, 12.6, 13.1, "at once"], "rev-vdW-DF2": [12.5, "at once", "at once", "at once"], "optB88-vdW": [10.3, 11.4, 12.1, 12.6], "HSE06-D3(BJ)": [12.0, 12.8, "at once", "at once"], "ωB97M-V": [10.9, 11.9, 12.5, 12.9], "spread": [2.2, null, null, null]}}, "log10_chance_that_a_colliding_molecule_reacts_before_it_leaves": {"r²SCAN+rVV10": [-22.3, -18.5, -15.9, -14.0], "rev-vdW-DF2": [-22.6, -18.8, -16.1, -14.2], "optB88-vdW": [-23.0, -19.1, -16.4, -14.5], "HSE06-D3(BJ)": [-23.0, -19.0, -16.4, -14.4], "ωB97M-V": [-24.3, -20.1, -17.2, -15.2], "spread": [2.0, 1.6, 1.3, 1.2]}, "log10_rate_per_site_per_second_if_it_were_the_only_reaction": {"r²SCAN+rVV10": [-17.0, -13.3, -10.7, -8.9], "rev-vdW-DF2": [-17.4, -13.5, -11.0, -9.1], "optB88-vdW": [-17.7, -13.9, -11.2, -9.3], "HSE06-D3(BJ)": [-17.7, -13.8, -11.2, -9.3], "ωB97M-V": [-19.0, -14.9, -12.1, -10.0], "spread": [2.0, 1.6, 1.4, 1.1]}}, {"equation": "Mo(NtBu)₂(NMe₂)* + H₂ → MoH(NtBu)(NHtBu)(NMe₂)*", "note": "By r²SCAN+rVV10 at 150 °C its product mostly falls back, so its rate rests on the assumed further step, and would be higher if that is quicker.", "vibrations": "calculated and estimated", "over_its_transition_state_from_the_bound_molecule": {"log10_prefactor_per_second_at_250_C": 9.2, "log10_rate_constant_per_second": {"r²SCAN+rVV10": [-11.8, -7.7, -5.0, -3.1], "rev-vdW-DF2": [-11.7, -7.7, -5.0, -3.0], "optB88-vdW": [-13.0, -8.7, -5.8, -3.8], "HSE06-D3(BJ)": [-12.9, -8.7, -5.8, -3.7], "ωB97M-V": [-15.9, -11.1, -7.8, -5.5], "spread": [4.2, 3.4, 2.8, 2.5]}}, "log10_rate_per_site_per_second_if_it_were_the_only_reaction": {"r²SCAN+rVV10": [-19.5, -17.7, -16.6, -15.8], "rev-vdW-DF2": [-20.2, -18.4, -17.1, -16.2], "optB88-vdW": [-20.7, -18.8, -17.5, -16.5], "HSE06-D3(BJ)": [-19.3, -17.4, -16.3, -15.5], "ωB97M-V": [-21.8, -17.8, -16.5, -15.7], "spread": [2.5, 1.4, 1.2, 1.0]}}]}, "notes_on_the_results": {"doubts": ["The slab is undoped, so the field of the crystal's spontaneous polarisation isn't screened by carriers. Its lowest empty level lies at its back, which narrows its gap and can take an adsorbate's electron.", "D3's coefficients for Mo switch near these structures, by a step of about 0.14 eV for each such atom, so HSE06-D3(BJ)'s values are less sure."]}, "run_times": ["r²SCAN+rVV10 relaxation, with the learned potential PET-MAD choosing the steps, 7 runs (173 to 183 atoms): 75 to 247 s each on 16 vCPUs (AMD EPYC, Intel Xeon).", "r²SCAN+rVV10 single point, with a search for lower electronic states, 13 runs (173 to 183 atoms): 88 to 314 s each on 16 vCPUs (AMD EPYC, Intel Xeon).", "r²SCAN+rVV10 relaxation of a molecule in the DFT code, with the learned potential PET-MAD choosing the steps, 2 runs (2 to 10 atoms): 15 to 89 s each on 8 vCPUs (AMD EPYC, Intel Xeon).", "r²SCAN+rVV10 single point of a molecule in the DFT code, with a search for lower electronic states, 2 runs (2 to 10 atoms): 15 to 177 s each on 8 vCPUs (AMD EPYC, Intel Xeon).", "search for the step's paths with the learned potential PET-MAD and D3(BJ), 2 runs (183 atoms): 2,774 to 3,653 s each on 16 vCPUs (AMD EPYC).", "first guesses at the step's saddles with the learned potential PET-MAD and D3(BJ), 2 runs (183 atoms): 564 to 747 s each on 16 vCPUs (AMD EPYC).", "searches for saddles and their ends with a learned potential, and not DFT, 6 runs (183 atoms): 8 to 194 s each on one shared H100.", "turning groups about their bonds, with no energies, 2 runs: 3 to 4 s each on 4 vCPUs (AMD EPYC).", "checks of the proposed structures with the learned potential PET-MAD and D3(BJ), 2 runs (183 atoms): 277 to 342 s each on 8 vCPUs (AMD EPYC, Intel Xeon).", "r²SCAN+rVV10 search for saddles and their ends in the DFT code, with the learned potential PET-MAD choosing the steps, 2 runs (183 atoms): 592 to 650 s each on 32 vCPUs (AMD EPYC).", "anneals by molecular dynamics, and relaxations with a learned potential, and not DFT, 2 runs (173 to 183 atoms): 62 to 74 s each on one shared H100.", "rev-vdW-DF2 single point of a molecule in the DFT code, with a search for lower electronic states, 2 runs (2 to 10 atoms): 9 to 42 s each on 8 vCPUs (AMD EPYC, Intel Xeon).", "optB88-vdW single point of a molecule in the DFT code, with a search for lower electronic states, 2 runs (2 to 10 atoms): 10 to 43 s each on 8 vCPUs (AMD EPYC, Intel Xeon).", "HSE06-D3(BJ) single point of a molecule in the DFT code, with a search for lower electronic states, 2 runs (2 to 10 atoms): 16 to 44 s each on 8 vCPUs (Intel Xeon).", "ωB97M-V single point of a molecule in the DFT code, with a search for lower electronic states, 2 runs (2 to 10 atoms): 22 to 108 s each on 8 vCPUs (AMD EPYC, Intel Xeon).", "rev-vdW-DF2 single point, with a search for lower electronic states, 2 runs (181 atoms): 43 to 45 s each on 16 vCPUs (AMD EPYC).", "optB88-vdW single point, with a search for lower electronic states, 2 runs (181 atoms): 43 to 96 s each on 16 vCPUs (AMD EPYC, Intel Xeon).", "HSE06-D3(BJ) single point, with a search for lower electronic states, 2 runs (181 atoms): 131 to 357 s each on 16 vCPUs (AMD EPYC, Intel Xeon).", "ωB97M-V single point, with a search for lower electronic states, 2 runs (181 atoms): 459 to 572 s each on 16 vCPUs (AMD EPYC).", "rev-vdW-DF2 single points on 4 structures in the DFT code, with a search for lower electronic states (183 atoms): 167 s on 16 vCPUs (AMD EPYC).", "optB88-vdW single points on 4 structures in the DFT code, with a search for lower electronic states (183 atoms): 174 s on 16 vCPUs (AMD EPYC).", "HSE06-D3(BJ) single points on 4 structures in the DFT code, with a search for lower electronic states (183 atoms): 697 s on 16 vCPUs (AMD EPYC).", "ωB97M-V single points on 4 structures in the DFT code, with a search for lower electronic states (183 atoms): 2,555 s on 16 vCPUs (AMD EPYC).", "rev-vdW-DF2 single points on 3 structures in the DFT code, with a search for lower electronic states (183 atoms): 239 s on 16 vCPUs (Intel Xeon).", "optB88-vdW single points on 3 structures in the DFT code, with a search for lower electronic states (183 atoms): 118 s on 16 vCPUs (AMD EPYC).", "HSE06-D3(BJ) single points on 3 structures in the DFT code, with a search for lower electronic states (183 atoms): 570 s on 16 vCPUs (AMD EPYC).", "ωB97M-V single points on 3 structures in the DFT code, with a search for lower electronic states (183 atoms): 1,474 s on 16 vCPUs (AMD EPYC).", "r²SCAN+rVV10 force constants by finite differences in the DFT code, 8 runs (173 to 183 atoms): 140 to 1,458 s each on 16 vCPUs (AMD EPYC, Intel Xeon).", "r²SCAN+rVV10 force constants by finite differences in the DFT code, 2 runs (2 to 10 atoms): 29 to 259 s each on 8 vCPUs (AMD EPYC)."]}